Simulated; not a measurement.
{"formula": "Tl2Cu2MnTe4", "space_group": "C2/m", "property": "plasma frequency and Fermi velocity", "method": {"name": "r²SCAN+rVV10", "program": "The DFT code and BoltzTraP2 26.3.1", "known_error": "In our tests on 28 metals, its plasma frequencies missed the measured ones by 13% in the median and were mostly too high, most of all in the magnets Fe and FeSn, at 1.7 and 2.6 times the measured."}, "notes": ["BoltzTraP2 interpolated the bands from 770 irreducible k-points. The sums over the Fermi surface are at 300 K, without spin–orbit coupling. The plasma frequency is Drude's, unscreened. All electrons are taken to have one mean free path λ, which isn't calculated. Correlations that make electrons heavier are left out.", "These are the figures of the magnetic order that is given, and can change much with that order.", "The remaining notes are on the crystal's structure and ground state.", "r²SCAN+rVV10 can give a metal moments that are too large, or that the real one lacks, and can choose the wrong order."], "structure": {"cell": {"a": 15.754, "b": 4.018, "c": 8.037, "beta": 112.16}, "sites": [["Tl", "4i", 0.1275, 0, 0.5589], ["Cu", "4i", 0.3024, 0, 0.0082], ["Mn", "2a", 0, 0, 0], ["Te", "4i", 0.1981, 0, 0.1958], ["Te", "4i", 0.4786, 0, 0.2184]], "relaxed_in": "r²SCAN+rVV10", "starting_structure": "a calculated one from the Alexandria database"}, "values": {"plasma_frequency_eV": 2.84, "rms_fermi_velocity_1e5_m_per_s": 4.24, "resistivity_times_mean_free_path_1e-16_ohm_m2": 28.6, "lowest_plasma_frequency_eV": 1.98, "highest_plasma_frequency_eV": 3.64, "resistivity_times_mean_free_path_along_best_axis_1e-16_ohm_m2": 18.6, "resistivity_times_mean_free_path_along_worst_axis_1e-16_ohm_m2": 48.5, "spin_polarisation_of_current_percent": 51}, "ground_state": {"method": "r²SCAN+rVV10", "program": "dft", "energy_above_hull_meV_per_atom": 10, "magnetic_order": "ferromagnetic"}, "notes_on_the_results": {"notes": ["The plasma frequency is 3.64 eV along b, 2.66 at 26° from [101] and 1.98 at 12° from [10−1], with a root mean square of 2.84.", "The resistivity times λ is 18.6 × 10⁻¹⁶ Ω m² along b, 33.0 at 28° from the normal to the ab plane and 48.5 at 6° from [10−1], with a harmonic mean of 28.6.", "The mean plasma frequency is 2.47 eV for the majority spin and 1.41 eV for the minority spin, which add in squares. In these sums the two spins have 0.34 and 0.10 states per eV and atom, with root-mean-square velocities of 4.21 and 4.35 × 10⁵ m/s. With one relaxation time, the current's spin polarisation is 51%, in favour of the majority spin."]}, "run_times": {"this_property": ["r²SCAN+rVV10 single point with band energies, 6 runs (9 atoms, 432 k-points, spin-polarised): from 24 s (bands at 385 k-points) to 57 s (bands at 112 k-points) on 16 vCPUs, summing to 3.2 min.", "BoltzTraP2, band interpolation and Boltzmann transport, 3 runs (9 atoms, 10 bands): from 5 s (112 irreducible k-points) to 6 s (770 irreducible k-points) on 4 vCPUs (AMD EPYC), summing to 16 s.", "Together these used 52 vCPU-minutes."]}}